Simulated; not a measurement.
{"formula": "EuB6", "space_group": "Pm-3m", "property": "the thermal expansion, the Grüneisen parameter, and the volume and bulk modulus when warm", "method": {"name": "quasi-harmonic phonons, starting from the crystal as relaxed in r²SCAN", "program": "The DFT code; the learned potential PET-OMat", "settings": {"functional": "r2SCAN", "axes": false}, "run_in": "r²SCAN", "by_quantity": ["bulk modulus: r²SCAN, Reuss's bound at 300 K", "Grüneisen parameter, linear thermal expansion: r²SCAN, quasi-harmonic to first order, at 300 K", "heat capacity: r²SCAN, quasi-harmonic to first order, at constant pressure, with the electrons' part, if any, at 300 K", "mean linear thermal expansion: r²SCAN, quasi-harmonic to first order"], "in_general": "Phonons at a few wavevectors are calculated with the crystal pulled and pushed, after relaxing it in the chosen functional. Grüneisen's relation gives the expansion, at the volume of 0 K. Further anharmonicity and magnetic disorder are left out. For 50 simple crystals at 300 K, PBEsol and r²SCAN were typically 5–10% off measurement, and one time in ten a quarter off (Adachi, 2009; Corruccini and Gniewek, 1961; others). The DFT code gives the forces and stresses. Our own scripts take the compliance and the phonons by finite differences, and sum over the modes. Learned potentials, on structures that they relaxed, usually guide the choice of wavevectors and swelling.", "caveats": ["Learned potentials only chose its wavevectors and screened its stability.", "This first-order formula was chosen here over the full quasi-harmonic one because it matched measured expansions better, and this crystal may have been among those compared."]}, "structure": {"cell": {"a": 4.153}, "sites": [["Eu", "1a", 0, 0, 0], ["B", "6f", 0.2016, 0.5, 0.5]], "relaxed_in": "r²SCAN", "starting_structure": "a measured one from the Crystallography Open Database"}, "values": {"mean_linear_thermal_expansion_at_300_K_by_r²SCAN_in_10⁻⁶/K": 5.1, "mean_linear_thermal_expansion_from_300_to_1000_K_by_r²SCAN_in_10⁻⁶/K": 7.1, "mean_Grüneisen_parameter_at_300_K_by_r²SCAN": 1.06, "thermal_pressure_coefficient_at_300_K_by_r²SCAN_in_MPa/K": 2.33, "Reuss_bulk_modulus_at_300_K_by_r²SCAN_in_GPa": "151.5 (and 157.8 at 0 K without vibrations)", "heat_capacity_at_constant_pressure_at_300_K_by_r²SCAN_in_J/(K·mol_of_atoms)": 13.7, "volume_at_300_K_with_vibrations_by_r²SCAN_in_Å³_per_atom": "10.37 (and 10.23 without them)", "mean_linear_thermal_expansion_at_300_K_in_the_full_quasi-harmonic_approximation_by_r²SCAN_in_10⁻⁶/K": 5.2, "share_of_the_positive_part_of_the_expansion_at_300_K_that_modes_with_a_negative_Grüneisen_parameter_cancel_by_r²SCAN_in_%": 1}, "notes_on_the_results": {"notes": ["Thermal expansion, quasi-harmonic to first order, in the DFT code with r²SCAN. The phonons are frozen waves at 3 special wavevectors, in supercells of up to 28 atoms, with the crystal pulled and pushed by up to 0.8%. As a check, a set that samples the zone more coarsely (one special wavevector, in a supercell of 28 atoms) gives a mean coefficient of 5.1 × 10⁻⁶/K and a mean Grüneisen parameter of 1.06. Both sets were chosen by the learned potential PET-OMat, which gives 7.9 × 10⁻⁶/K for the mean coefficient, on a structure that the potential relaxed and DFT didn't.", "At 300 K the mean linear coefficient is 5.1 × 10⁻⁶/K. The mean coefficient is 2.7 at 100 K, 3.9 at 200 K, 6.0 at 400 K, 6.7 at 500 K, 7.5 at 700 K, 8.0 at 1000 K and 8.3 at 1300 K, and averages 7.1 from 300 to 1000 K. The modes and the stiffness are kept as at 0 K, so a real crystal's coefficient usually rises further when hot.", "At 300 K the coefficient is the mean Grüneisen parameter, 1.06, times the heat capacity, 2.20 J/(K cm³), over three times the bulk modulus, 152.8 GPa by Reuss's bound, all at the volume that zero-point motion gives at 0 K. The first two multiply to the thermal pressure coefficient, by which the pressure rises at fixed volume: 2.33 MPa/K. The full quasi-harmonic approximation, which lets the crystal soften as it swells and here, as a simplification, takes each frequency as a straight line in the strain, gives 5.2 × 10⁻⁶/K, which is no surer.", "The lowest third of the modes, at 225 cm⁻¹ on average and with 57% of their kinetic energy on B, have a Grüneisen parameter of 1.32, and add 3.4 × 10⁻⁶/K to the mean coefficient. For the middle third (610 cm⁻¹, 100% on B) those are 0.72 and 1.1, and for the highest (978 cm⁻¹, 100% on B) 0.96 and 0.6. In the coarser set of wavevectors the parameters differ from these by up to 0.02, and the frequencies by up to 6%. Modes with a negative Grüneisen parameter cancel 1% of what the rest adds. In the coarser set that share is 0%.", "Zero-point motion changes the static crystal's volume by +1.06%, and warming to 300 K by a further +0.28%, which makes 10.37 Å³ per atom. That takes the bulk modulus from the static crystal's 157.8 GPa to 151.5. The heat capacity at 300 K is 13.7 J/(K·mol of atoms) at constant volume, and 13.7 at constant pressure. Of each, 0.2 is the electrons'.", "The calculated modes' frequencies follow, in cm⁻¹ at the volume of 0 K, with each one's Grüneisen parameter under an even pressure in brackets. At q = (1/4, 0, 0), which stands for 25.0% of the zone: 2 × 62 (1.93), 89 (1.92), 2 × 176 (1.39), 317 (1.32), 2 × 469 (0.88), 506 (1.19), 2 × 576 (0.28), 608 (0.04), 748 (0.83), 2 × 762 (0.84), 858 (0.88), 2 × 898 (0.87), 1110 (1.32), 1119 (1.35), 1223 (1.43). At q = (1/2, 1/4, 0), which stands for 50.0% of the zone: 75 (2.68), 83 (2.30), 100 (1.78), 257 (0.45), 320 (0.21), 382 (1.04), 443 (0.06), 479 (1.11), 503 (0.48), 568 (0.76), 576 (0.79), 594 (0.33), 737 (0.88), 750 (0.88), 755 (0.94), 811 (0.76), 908 (0.86), 944 (0.77), 1117 (1.32), 1134 (1.37), 1193 (1.39). At q = (1/2, 1/2, 1/4), which stands for 25.0% of the zone: 83 (2.35), 2 × 92 (2.11), 231 (−0.76), 2 × 326 (0.16), 463 (0.56), 2 × 566 (0.77), 602 (0.62), 2 × 619 (0.66), 734 (1.08), 2 × 738 (0.97), 766 (0.70), 845 (0.79), 968 (0.91), 2 × 1145 (1.31), 1160 (1.33). Here q is in the reciprocal axes of the conventional cell.", "In DFT the crystal is stable at the wavevectors that were calculated, near the volume that zero-point motion gives it, and hasn't been tested elsewhere. The electrons are smeared by 0.25 eV, which can hide an instability that comes from states near the Fermi level. The crystal is stable throughout the zone in the learned potential PET-OMat, on a structure that the potential relaxed and DFT didn't. Left out are defects, melting and other changes of phase, and any anharmonicity beyond the modes' shift with strain. The spins keep their order at 0 K, so what its loss does to the volume, which makes Invar and other magnets shrink, is left out too. Eu keeps one valence at every temperature here, though in some real metals that changes, and the volume with it."]}, "run_times": {"this_calculation": ["The learned potential PET-OMat, relaxation, and quasi-harmonic phonons in supercells (7-atom unit cell): 46 s on 4 vCPUs (AMD EPYC).", "r²SCAN single point, 8 runs (7 atoms, 1,372 k-points, spin-polarised): 8 to 10 s each on 4 vCPUs (AMD EPYC), summing to 68 s.", "r²SCAN single point, 18 runs (28 atoms, spin-polarised): from 66 s to 3.0 min (both of those: 96 k-points) on 16 vCPUs, summing to 31 min.", "Together these used 8.4 vCPU-hours."]}}